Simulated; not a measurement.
{"formula": "TeSe", "space_group": "I4/mmm", "property": "surface energy and work function", "of": {"face": "(1 1 2)", "termination": "TeSe, with TeSe at 1.31 Å beneath it as cut"}, "method": {"name": "r²SCAN+rVV10 on a slab", "program": "dft", "known_error": "In our r²SCAN tests, work functions were 0.2 eV too low on average and up to 0.7 (37 faces of 16 crystals), and five elements' mean surface energies within 21% of measurement; compounds' are untested."}, "notes": ["The surface stress is rough: in our test on one face of a metal, it went from 0.8 to 1.9 N/m with the mesh and the thickness.", "The cut breaks 14.6 Te–Se (2.91 to 3.27 Å) bonds per nm², for the two new faces together.", "The slab is bare and stoichiometric. A learned potential (PET-OMat) chose its cut and starting positions, from which r²SCAN+rVV10 relaxed it. A reconstruction may have been missed, and no other thickness was tried.", "The values leave out spin–orbit coupling."], "caution": "Some of these results are doubtful; see the notes after them.", "values": {"surface_energy_J_per_m2": 0.22, "work_function_eV": 4.93, "tensile_surface_stress_averaged_over_directions_N_per_m": 0.3, "outer_atoms_move_out_from_slab_middle_A": {"Te": 0.17, "Se": -0.13}}, "structure": {"cell": {"a": 4.1, "c": 12.959}, "sites": [["Te", "4e", 0, 0, 0.1166], ["Se", "4e", 0, 0, 0.3687]], "relaxed_in": "r²SCAN+rVV10", "starting_structure": "a calculated one from the Alexandria database", "slab": {"atoms": 24, "thickness_A": 15.9, "surface_cell": {"a": 5.8, "b": 7.1, "gamma": 90.0}}}, "ground_state": {"method": "r²SCAN+rVV10", "program": "dft", "energy_above_hull_meV_per_atom": 88, "magnetic_order": "none"}, "notes_on_the_results": {"notes": ["The atoms of so soft a crystal can stay where the learned potential left them, with forces under the limit, so the outer atoms' moves are unsure.", "Another cut of this face gives 0.3 J/m².", "The remaining notes are on the crystal's structure and ground state.", "Another structure of this formula, one from the Materials Project in space group P1, whose strongest bonds, judged by their lengths, form chains, lies 86 meV per atom below the crystal."]}, "run_times": {"this_property": ["The learned potential PET-OMat, first guess at the structure, which DFT may not use (4 atoms): 6 s on 4 vCPUs (Intel Xeon).", "The learned potential PET-OMat, screening and relaxations of candidate slabs, 3 runs (at most 112 atoms): from 21 s (1 face) to 3.5 min (13 faces) on 16 vCPUs (AMD EPYC), summing to 4.5 min.", "r²SCAN+rVV10 relaxation in a fixed cell, 4 runs (cell with vacuum): from 5 s (8 atoms, 81 k-points, 4 steps) to 64 s (24 atoms, 42 k-points, 8 steps) on 16 vCPUs (AMD EPYC), summing to 2.4 min.", "r²SCAN+rVV10 single point, 3 runs (cell with vacuum): from 27 s (20 atoms, 100 k-points) to 2.0 min (24 atoms, 80 k-points) on 16 vCPUs, summing to 3.0 min.", "r²SCAN+rVV10 single point, 4 runs: from 30 s (8 atoms, 196 k-points, cell with vacuum) to 2.4 min (4 atoms, 2,000 k-points) on 4 vCPUs (Intel Xeon), summing to 4.8 min.", "Together these used 2.9 vCPU-hours.", "These runs were for 4 cuts of its faces together."]}}